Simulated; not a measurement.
{"formula": "MgCo6AsP3", "space_group": "Amm2", "property": "surface energy and work function", "of": {"face": "(0 1 1)", "terminations": ["Mg, with 2 Co at 1.12 Å beneath it as cut", "Co, with AsP at 0.68 Å beneath it as cut"]}, "method": {"name": "r²SCAN on a slab", "program": "dft", "known_error": "In our r²SCAN tests on four faces of Fe and Ni, work functions were 0.25 to 1.0 eV too low, and Fe's mean surface energy matched measurement; other magnets' are untested."}, "notes": ["The surface stress is rough: in our test on one face of a metal, it went from 0.8 to 1.9 N/m with the mesh and the thickness.", "The moments are sizes, for each element's outermost atoms, however deep those lie. Each is within a sphere whose radius is about 0.4 of its atom's shortest bond, so a change in that bond at the face changes the value by that alone.", "The cut breaks 18.0 Co–Co (2.60 to 2.69 Å), 9.0 Co–P (2.20 to 2.28 Å), 9.0 Mg–As (2.75 Å), 9.0 Mg–P (2.67 Å) and 4.5 Co–As (2.26 Å) bonds per nm², for the two new faces together.", "The slab's two sides differ, so its energy and stress are their means, and any pair of numbers is in the order of the terminations.", "The slab is bare and stoichiometric. A learned potential (PET-OMat) chose its cut and starting positions, from which r²SCAN relaxed it, with its middle held. A reconstruction may have been missed, and no other thickness was tried.", "The remaining notes are on the crystal's structure and ground state.", "r²SCAN puts the magnetic metals Cr, Fe and Co too low in energy beside many of their compounds, so one that has been made can seem unstable, most of all where that element is among its competing phases.", "r²SCAN can give a metal moments that are too large, or that the real one lacks, and can choose the wrong order."], "caution": "Some of these results are doubtful; see the notes after them.", "values": {"mean_surface_energy_J_per_m2": 1.81, "work_function_eV": [3.79, 4.68], "mean_tensile_surface_stress_averaged_over_directions_N_per_m": 2.6, "outer_atoms_move_out_from_slab_middle_A": [{"Mg": -0.04}, {"Co": -0.27}], "moment_within_spheres_of_topmost_atoms_μB": [{"Co": 0.85}, {"Co": 0.39}], "their_moment_within_spheres_in_the_crystal_μB": [{"Co": 0.34}, {"Co": 0.51}]}, "structure": {"cell": {"a": 3.382, "b": 6.624, "c": 11.328}, "sites": [["Mg", "2a", 0, 0, 0], ["Co", "2a", 0, 0, 0.4733], ["Co", "2b", 0.5, 0, 0.8106], ["Co", "4d", 0, 0.2067, 0.2816], ["Co", "4e", 0.5, 0.1917, 0.6071], ["As", "2b", 0.5, 0, 0.1919], ["P", "2a", 0, 0, 0.6758], ["P", "4e", 0.5, 0.2222, 0.4166]], "relaxed_in": "r²SCAN", "starting_structure": "a calculated one from the Open Quantum Materials Database", "slab": {"atoms": 22, "thickness_A": 11.4, "surface_cell": {"a": 3.38, "b": 6.56, "gamma": 90.0}}}, "ground_state": {"method": "r²SCAN", "program": "dft", "energy_above_hull_meV_per_atom": 49, "magnetic_order": "ferromagnetic", "kind_of_order_is_decided_in_this_method": false}, "notes_on_the_results": {"notes": ["Those differ slightly, which adds to the error of any difference between the runs, and can by itself fail a check.", "The slab was started in the crystal's magnetic order, and no other was tried, but the spins of some Co atoms near a face turned over.", "Another cut of this face gives 1.71 J/m², as the mean of its two sides.", "The remaining notes are on the crystal's structure and ground state.", "The magnetic order is undecided, since the lowest states are too close to rank with confidence."]}, "run_times": {"this_property": ["The learned potential PET-OMat, first guess at the structure, which DFT may not use (11 atoms): 9 s on 4 vCPUs (Intel Xeon).", "The learned potential PET-OMat, screening and relaxations of candidate slabs, 3 runs (at most 96 atoms): from 57 s (1 face) to 4.5 min (12 faces) on 16 vCPUs (AMD EPYC), summing to 6.5 min.", "r²SCAN relaxation in a fixed cell, 4 runs (spin-polarised, cell with vacuum): from 73 s (22 atoms, 66 k-points, 6 steps) to 9.7 min (55 atoms, 24 k-points, 5 steps) on 16 vCPUs, summing to 18 min.", "r²SCAN single point, 10 runs (spin-polarised): from 47 s (22 atoms, 144 k-points, cell with vacuum) to 6.9 min (55 atoms, 54 k-points, cell with vacuum) on 16 vCPUs, summing to 24 min.", "r²SCAN relaxation in a fixed cell, with its SCF unconverged (22 atoms, 66 k-points, spin-polarised, cell with vacuum): 5.1 min on 16 vCPUs (AMD EPYC).", "r²SCAN relaxation in a fixed cell (22 atoms, 66 k-points, spin-polarised, cell with vacuum, 5 steps): 34 min on 32 vCPUs (Intel Xeon).", "Together these used 33 vCPU-hours.", "These runs were for 5 cuts of its faces together."]}}